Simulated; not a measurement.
{"formula": "Li4SeO5", "space_group": "C2/c", "property": "Bader charges", "method": {"name": "r²SCAN, with Bader's analysis of the density", "program": "our DFT code", "known_error": "In our tests on over 100 crystals, our DFT code's and VASP's mean charges of an element differed by 0.01 e in the median, and by about 0.3 e at most, in perchlorates, where our DFT code's match a calculation with all the electrons."}, "notes": ["Sites are numbered by element in the order of the structure's list, and are given only where an element's atoms differ by 0.05 e or more.", "A Bader charge is not an oxidation state: in a salt it's usually smaller, and in an alloy it also counts how the atoms share the space.", "Our own script averages the atoms' charges, and gives any maximum of the density on a bond between two like atoms of a non-metal or metalloid to those atoms.", "The remaining notes are on the crystal's structure and ground state.", "The gap in r²SCAN is typically 20 to 30% too narrow, by our tests."], "caution": "The crystal's structure or ground state is in some doubt; see the notes after the results.", "values": {"mean_charges_e": {"Li": 0.9, "Se": 2.91, "O": -1.3}, "charges_of_unlike_sites_e": {"O1": -1.28, "O2": -1.27, "O3": -1.34}, "mean_basin_volumes_Å3": {"Li": 2.9, "Se": 7.4, "O": 15.4}}, "structure": {"cell": {"a": 8.692, "b": 5.725, "c": 7.797, "beta": 98.22}, "sites": [["Li", "8f", 0.1063, 0.1717, 0.4432], ["Li", "8f", 0.1984, 0.3354, 0.1464], ["Se", "4e", 0, 0.6714, 0.25], ["O", "4e", 0, 0.3711, 0.25], ["O", "8f", 0.0889, 0.1785, 0.9265], ["O", "8f", 0.178, 0.3288, 0.6596]], "relaxed_in": "r²SCAN", "starting_structure": "a calculated one from the Materials Project"}, "ground_state": {"method": "r²SCAN", "program": "our DFT code", "energy_above_hull_meV_per_atom": 0, "magnetic_order": "none"}, "notes_on_the_results": {"notes": ["The remaining notes are on the crystal's structure and ground state.", "Learned potentials relaxed some other structures of this formula and put them higher, and DFT didn't calculate them, so one may still be lower."]}, "run_times": {"this_property": ["Our DFT code, r²SCAN single point with Bader charges (20 atoms, 196 k-points): 7 s on 16 vCPUs (AMD EPYC)."]}}